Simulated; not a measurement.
{"formula": "AgAlP2Se6", "space_group": "C2", "property": "large polarons", "method": {"name": "r²SCAN+rVV10, by Fröhlich's model and Feynman's solution of it, from the band masses, the Born charges and the vibrations at Γ, with the response to a field in r²SCAN", "program": "dft", "known_error": "In our tests on six simple semiconductors and halides, the electrons' coupling lay within 20% of the value that follows from measurements in five (listed by Devreese, arXiv:cond-mat/0004497) and was half of it in CuCl (whose measured phonon we took from memory), and holes, edges of d or f bands and compounds of Pb, Bi or Po weren't tested."}, "notes": ["Spin–orbit coupling is left out. Where an edge is made of the levels of Se, other than s levels, it can change that carrier's mass severalfold, and the other values change with the mass.", "Masses are in electron masses, at the polar phonons' energy from each band edge, and α is the Fröhlich coupling. The model leaves out short-range forces, which can trap a carrier whatever its α.", "Here k is in the reciprocal vectors of the cell that is given.", "The remaining notes are on the crystal's structure and ground state.", "r²SCAN+rVV10 puts Cu's and Ag's filled d levels too high, so such a compound's gap is typically 0.6 to 1.1 eV too narrow, and can close."], "caution": "Some of these results are doubtful; see the notes after them.", "values": {"electron_frohlich_coupling": 0.497, "electron_polaron_binding_meV": 12, "electron_polaron_mass_m_e": 0.27, "hole_frohlich_coupling": 0.789, "hole_polaron_binding_meV": 19, "hole_polaron_mass_m_e": 0.71, "mean_longitudinal_polar_phonon_meV": 24}, "structure": {"cell": {"a": 6.341, "b": 10.994, "c": 7.059, "beta": 106.72}, "sites": [["Ag", "2a", 0, 0, 0], ["Al", "2a", 0, 0.6662, 0], ["P", "4c", 0.0528, 0.3334, 0.1644], ["Se", "4c", 0.2189, 0.5093, 0.2535], ["Se", "4c", 0.225, 0.6756, 0.7502], ["Se", "4c", 0.2465, 0.8146, 0.2508]], "relaxed_in": "r²SCAN+rVV10", "starting_structure": "a calculated one from the Materials Project"}, "ground_state": {"method": "r²SCAN+rVV10", "program": "dft", "energy_above_hull_meV_per_atom": 0, "magnetic_order": "none"}, "notes_on_the_results": {"notes": ["ε∞ is 7.71 and ε₀ is 11.3, and 1/ε∞ − 1/ε₀, as a mean over directions, is 0.0391. The longitudinal polar modes that screen most lie between 9 and 53 meV. One mean stands for them only roughly.", "Electrons, at Γ: the conductivity mass is 0.25, and α uses ⟨√m⟩² = 0.26. Summed over the polar modes, α is 0.50, and with a mean phonon of 24 meV the length √(ħ/2mω) is 24.5 Å. The polaron is bound by 12.0 meV, and its mass is 0.27. With the band's anisotropy, the coupling is taken to add to the polaron's mass as α = 0.55 would in a round band. By direction and band, the masses run from about 0.19 to 0.60 or more, so one mass stands for them only roughly.", "Holes, at the zone-boundary point k = (0, 1, 0): the conductivity mass is 0.61, and α uses ⟨√m⟩² = 0.66. Summed over the polar modes, α is 0.79, and with a mean phonon of 24 meV the length √(ħ/2mω) is 15.5 Å. The polaron is bound by 19.2 meV, and its mass is 0.71. With the band's anisotropy, the coupling is taken to add to the polaron's mass as α = 0.87 would in a round band. By direction and band, the masses run from about 0.37 to 1.3 or more, so one mass stands for them only roughly.", "With so narrow a calculated gap, ε∞ and a light band's mass can be far off, and the polarons' values with them."]}, "run_times": {"this_property": ["r²SCAN+rVV10 finite-difference Γ-point phonons with their ground state (10 atoms, 80 k-points): 2.0 min on 16 vCPUs (AMD EPYC).", "r²SCAN DFPT permittivity and Born charges with their ground state (10 atoms, 80 k-points, further k-points of its own for the field's response): 43 s on 16 vCPUs (AMD EPYC).", "r²SCAN+rVV10 single point with band energies, 2 runs (10 atoms, 45 k-points, bands at 105 k-points): 13 to 15 s each on 16 vCPUs (AMD EPYC).", "r²SCAN+rVV10 single point with band energies (10 atoms, 45 k-points, bands at 10 k-points): 13 s on 4 vCPUs (AMD EPYC).", "Together these used 52 vCPU-minutes."]}}